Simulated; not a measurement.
{"formula": "RbLi6IrO6", "space_group": "R-3m", "property": "orbital make-up of the electronic states", "method": {"name": "r²SCAN, with Löwdin's projections of the states", "program": "our DFT code", "known_error": "In our tests on 61 crystals, our DFT code and VASP agreed within 0.05 eV on a centre and 1 point on a share nine times in ten, but another choice of orbitals often changes a share by 10 to 60% of itself, and typically moves a centre by 0.1 eV, or by 0.3 for an early metal's d and 0.7 for a metal's p."}, "notes": ["Our DFT code projects the states on free atoms' orbitals, made orthogonal by Löwdin's method, and our own script averages over energy, so counts and shares are approximate.", "A shell's centre is the mean energy of the middle 80% of its filled states, over all its element's atoms, and its marks are the means around their 10% and 90% points. Its count includes its share of the bonds, so a formally empty shell has one too.", "What a shell has below the lowest energy that is counted, as in the 2s bands of N, O and F, is left out, so its count can be short.", "Energies are from the valence-band top, and states are counted down to −12 eV, or −17 for Rb 4p. A shell may have gaps between its marks, so its centre is a mean and needn't be a level. Weight in a distant band can pull a mark far out, and the centre too.", "The shares of the highest filled and the lowest empty state are means over any states that are degenerate with them. Those within 0.3 eV can differ, since a flatter band nearby can outweigh that state.", "The rest of the states lies in shells that aren't named, such as most elements' outer s, or in no orbital, as between the atoms. Most metals' empty p shells aren't projected on, so their neighbours' counts and shares take in part of that weight.", "These states are calculated without spin–orbit coupling, which would split Ir 5d and Rb 4p.", "The remaining notes are on the crystal's structure and ground state.", "The magnetic orders were compared without spin–orbit coupling, which is strong on Ir, and can change which is lowest.", "r²SCAN can choose the wrong magnetic order, or give one to a crystal that really has none."], "caution": "The crystal's structure or ground state is in some doubt; see the notes after the results.", "structure": {"cell": {"a": 8.209, "c": 7.169}, "sites": [["Rb", "3a", 0, 0, 0], ["Li", "18g", 0.3388, 0, 0.5], ["Ir", "3b", 0, 0, 0.5], ["O", "18h", 0.1176, 0.8824, 0.6545]], "relaxed_in": "r²SCAN", "starting_structure": "a calculated one, made by putting other elements into a structure from the Materials Project or the Crystallography Open Database and relaxing it with the learned potential PET-OMat"}, "values": {"filled_shells": {"Rb 4p": {"electrons_per_atom": 5.9, "centre_eV": -11.28, "lower_mark_eV": -11.4, "upper_mark_eV": -10.9}, "Ir 5d": {"electrons_per_atom": 6.4, "centre_eV": -4.43, "lower_mark_eV": -6.5, "upper_mark_eV": -0.4}, "O 2p": {"electrons_per_atom": 5.2, "centre_eV": -3.32, "lower_mark_eV": -5.9, "upper_mark_eV": -1.7}}, "shares_within_0.3_eV_of_the_valence_band_top_percent": {"Ir 5d": 53, "O 2p": 42, "the rest": 5}, "shares_within_0.3_eV_of_the_conduction_band_bottom_percent": {"Ir 5d": 58, "O 2p": 38, "the rest": 4}, "shares_of_the_highest_filled_state_percent": {"Ir 5d": 51, "O 2p": 46, "the rest": 3}, "shares_of_the_lowest_empty_state_percent": {"Ir 5d": 59, "O 2p": 36, "the rest": 5}}, "ground_state": {"method": "r²SCAN", "program": "our DFT code", "energy_above_hull_meV_per_atom": 4, "magnetic_order": "antiferromagnetic"}, "notes_on_the_results": {"notes": ["The highest energy at which Rb 4p holds most of the states is −11.03 eV, and the next band begins 4.05 eV above that.", "The remaining notes are on the crystal's structure and ground state.", "The pattern of the opposed spins is in doubt, since the order that was lowest in rougher runs seems to lack a change of structure by which the ground state gained.", "A distortion to a lower symmetry strains the crystal by up to 1.2% and shifts atoms by up to 0.03 Å, which is averaged out in the structure that is given.", "Without a U, the gap in r²SCAN of a compound with moments on an open d shell can be several times too narrow.", "By the formula's charges, its Ir has four 5d electrons, and in an octahedron spin–orbit coupling usually leaves such an ion with no moment (J = 0). So the real crystal may well have no moments on Ir, and no order of them. In our tests K₂OsBr₆ and Ba₂YIrO₆ kept their moments even with the coupling, though both are really non-magnetic (Warzanowski et al., doi:10.1103/PhysRevB.108.125120, 2023; and Hammerath et al., arXiv:1707.06027, 2017)."]}, "run_times": {"this_property": ["Our DFT code, r²SCAN single point with density of states (28 atoms, 120 k-points, 693-point k-mesh for the density of states, spin-polarised): 89 s on 16 vCPUs (Intel Xeon)."]}}